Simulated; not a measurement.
{"material": "amorphous Ta₆₉Ga₂₆Bi₅ oxide", "nominal_atomic_percent": {"Bi": 1.57, "Ga": 8.15, "O": 68.65, "Ta": 21.63}, "how_its_cells_were_made": "The learned potential PET-MAD-S 1.6 cooled 6 melts of about 102 atoms (starting temperature 3800 to 4500 K) at 84 to 99 K/ps, with its pressure corrected to DFT's, to 45% of their starting temperature, and then to 300 K in a few ps. VASP, in r²SCAN+rVV10 without spin, then relaxed each glass's atoms and volume at 0 K. Springs kept the hot anions from pairing. So fast a quench leaves more disorder than a real glass has, and the composition may really crystallise or unmix.", "cell": "Number 6 of 6. One cell's values scatter about the glass's.", "atoms_in_the_cell": {"Bi": 2, "Ga": 8, "O": 70, "Ta": 22}, "structure": {"method": "A learned potential's quench, last relaxed in r²SCAN+rVV10 by our DFT code.", "cubic_cell_side_angstrom": 11.273, "positions_angstrom": {"Bi": [[7.77, 3.7, 1.97], [1.95, 7.63, 8.37]], "Ga": [[9.76, 10.4, 6.09], [5.16, 9.98, 0.63], [8.02, 1.53, 9.86], [3.42, 4.79, 2.75], [0.43, 8.23, 2.76], [2.75, 2.46, 8.74], [10.93, 10.07, 8.69], [0.89, 4.76, 7.82]], "O": [[1.81, 9.82, 3.24], [7.56, 4.89, 3.72], [4.7, 0.38, 3.66], [5.86, 8.39, 11.27], [0.3, 10.08, 6.74], [0.85, 6.43, 6.89], [9.82, 3.47, 2.77], [9.22, 9.33, 7.63], [3.48, 2.24, 5.76], [11.09, 8.11, 8.76], [1.57, 4.61, 3.88], [2.81, 10.96, 5.3], [6.13, 2.33, 7.73], [2.71, 0.24, 1.29], [7.11, 11.23, 9.46], [5.68, 5.35, 10.39], [1.03, 1.49, 3.55], [8.59, 9.78, 1.58], [1.46, 5.53, 9.46], [5.91, 2.45, 2.86], [5.41, 4.26, 5.06], [10.45, 4.1, 7.37], [2.61, 4.65, 1.11], [4.42, 8.8, 4.89], [6.4, 1.41, 5.17], [7.58, 8.18, 9.09], [9.86, 7.52, 2.59], [7.06, 10.17, 3.81], [1.19, 1.4, 6.34], [10.46, 0.71, 2.25], [8.33, 5.58, 1.1], [5.97, 6.82, 5.77], [6.28, 0.03, 1.28], [1.94, 4.28, 6.26], [1.45, 10.2, 9.22], [1.03, 2.96, 8.38], [9.8, 1.02, 5.67], [8.26, 3.46, 6.03], [3.99, 10.42, 10.58], [2.66, 1.93, 10.5], [9.16, 5.55, 9.12], [0.84, 7.14, 1.23], [3.35, 3.03, 3.44], [10.75, 0.66, 8.3], [5.22, 5.28, 2.37], [8.96, 6.67, 6.9], [6.76, 2.8, 10.31], [3.18, 7.0, 10.95], [11.1, 3.01, 5.14], [1.06, 7.38, 4.24], [9.79, 10.08, 10.17], [3.27, 6.76, 6.54], [4.75, 7.44, 8.58], [2.98, 0.68, 8.31], [4.35, 9.35, 2.15], [11.08, 5.04, 0.32], [5.85, 9.46, 7.27], [8.96, 1.17, 0.1], [9.53, 9.4, 4.57], [7.05, 7.49, 3.35], [11.23, 9.7, 1.73], [7.94, 11.16, 6.81], [3.09, 9.24, 7.2], [6.85, 4.89, 7.93], [8.76, 2.23, 8.26], [0.53, 0.19, 0.19], [9.59, 7.48, 10.79], [3.65, 6.09, 4.12], [8.31, 1.41, 3.34], [4.01, 3.75, 8.7]], "Ta": [[9.85, 10.85, 0.56], [8.34, 8.86, 3.24], [10.88, 2.1, 7.17], [1.59, 5.77, 0.12], [9.92, 6.42, 0.95], [1.98, 6.05, 5.17], [3.71, 10.04, 3.74], [6.59, 0.58, 3.02], [2.4, 0.12, 10.51], [1.09, 0.03, 2.16], [4.95, 7.06, 10.37], [1.85, 2.86, 4.86], [5.82, 3.85, 9.11], [8.68, 4.91, 7.34], [7.54, 1.83, 6.68], [2.09, 10.85, 6.97], [4.93, 2.58, 4.58], [10.17, 1.96, 3.73], [7.37, 9.91, 8.21], [6.04, 5.9, 3.96], [9.3, 7.44, 8.8], [4.77, 7.97, 6.59]]}}, "density": {"method": "The volume that VASP's r²SCAN+rVV10 gave after the learned potential's quench.", "known_error": "It was 4% from the measured density (root mean square) in 45 oxide glasses and dense films.", "g_per_cm3": 7.04}, "thermal_conductivity": {"method": "Calculated by the harmonic theory of Allen and Feldman, in r²SCAN+rVV10 without spin, by our plane-wave PAW DFT code. That relaxed the cell's atoms again at its volume, to 0.003 eV/Å, and found its force constants by perturbation theory, at 500 eV and Γ. They were interpolated to 4×4×4 wavevectors, with the long-ranged forces of the Born charges. A mode's diffusivity sums its couplings to the others by the heat flux, and we gave that sum's delta function a Gaussian's standard deviation of 1.1 meV, which is four spacings of the lower half of the modes. The modes have Bose–Einstein statistics, and the structure is frozen at every temperature. Anharmonicity, the long free paths of sound waves, any electrons' heat and a film's interfaces are left out.", "known_error": "It usually reads low, and it failed its check on films. For about 55 bulk oxide glasses at room temperature, it gave a median 0.8 of the measured value, and 0.65 to 1.1 for eight in ten. About a quarter of those were measured as diffusivities, which we multiplied by our own heat capacities. For 19 oxide and nitride films the median was 0.8 too, but that range was 0.5 to 1.6, and it predicted the changes between one laboratory's films no better than assuming none. In–Zn and In–Ga–Zn oxides read 0.45 to 0.75, and no oxide of Hf or Zr could be checked. Other temperatures are nearly unchecked, and the cold values can be much lower still, as Si₃N₄'s was at 100 K.", "at_300_k_w_per_m_k": 0.6, "along_x_y_and_z_at_300_k_w_per_m_k": [0.638, 0.621, 0.54], "by_temperature_w_per_m_k": {"100 K": 0.314, "150 K": 0.419, "200 K": 0.497, "250 K": 0.556, "300 K": 0.6, "400 K": 0.659, "500 K": 0.693, "600 K": 0.715}}, "dielectric_response": {"method": "Perturbation theory in r²SCAN+rVV10 by our DFT code, on a shifted 2×2×2 mesh, with the ions' part from the harmonic modes at Γ. One soft mode can dominate that part in a cell.", "known_error": "These weren't themselves checked against measurements. In 356 oxide cells both constants were a median 2% above those of a method in VASP, whose static constant erred by about 25% against measured oxides. That one was 1.6 to 1.8 times too high for five of nine films with much La or Zr, and only 0.4 to 0.6 of the four highest measured constants, those of Nb₂O₅, SrTa₂O₆, LaLuO₃ and a bismuth borate.", "electronic_dielectric_constant": 3.97, "static_dielectric_constant": 15.2, "mean_born_charges_e": {"Bi": 4.41, "Ga": 3.35, "O": -2.28, "Ta": 5.65}}, "run_times": ["r²SCAN+rVV10 relaxation, perturbation theory with a field and Allen–Feldman sums in our DFT code (102 atoms): 612 s on 16 vCPUs (AMD EPYC)."]}